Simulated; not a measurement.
{"formula": "Hf3MnIr2", "space_group": "P4/mmm", "property": "relaxed structure and formation energy", "method": {"name": "r²SCAN", "program": "dft", "known_error": "On alloys and other crystals with few anions or none in our tests, it missed measured formation enthalpies by 0.05 eV per atom and volumes by 1.5% on average. Its competing phases and elements may have used any of our builds. Put on one zero, their energies agreed within 0.13 meV per atom in nine of ten, but about one magnetic run in fifty ended in another state."}, "notes": ["A learned potential took the relaxation's first steps, and DFT finished it. No distortion of lower symmetry was looked for, except any that an order of spins or orbitals brings, so the crystal may be unstable against one.", "In our tests the cohesive energies of 22 transition metals missed by 0.4 eV per atom on average, and a compound carries its elements' errors in proportion.", "The states at the Fermi level are averaged over about 0.1 eV.", "A label such as Hf1 counts that element's sites, in the structure's order.", "The formation energy is relative to hcp Hf, antiferromagnetic δ-Mn (lower in r²SCAN than its usual form) and fcc Ir.", "Our list of phases has no other structure of this formula, so none was compared."], "values": {"formation_energy_eV_per_atom": -0.713, "energy_above_hull_meV_per_atom": 72, "cohesive_energy_eV_per_atom": 6.81, "band_gap_eV": 0.0, "states_at_fermi_level_per_eV_per_atom": 0.4, "unenhanced_sommerfeld_coefficient_mJ_per_K2_per_mol_of_atoms": 0.94, "density_g_per_cm3": 16.07, "volume_Å3_per_atom": 16.79, "magnetic_order": "none", "formation_energy_with_spin_orbit_eV_per_atom": -0.719, "band_gap_with_spin_orbit_eV": 0.0, "states_at_fermi_level_with_spin_orbit_per_eV_per_atom": 0.41, "dimensions_of_bonding": 3, "is_polar": false, "nearest_neighbours_Å": {"Hf–Mn": 2.75, "Hf–Ir": 2.79}, "neighbours": {"Hf1": "8 Ir at 2.79 Å and 6 Hf (2 at 3.24 and 4 at 3.26 Å)", "Hf2": "4 Mn at 2.75 Å, 4 Ir at 2.84 Å and 6 Hf (1 at 3.01, 1 at 3.24 and 4 at 3.26 Å)", "Mn": "8 Hf at 2.75 Å and 2 Ir at 3.17 Å", "Ir": "8 Hf (4 at 2.79 and 4 at 2.84 Å), 5 Ir (1 at 3.15 and 4 at 3.26 Å) and 1 Mn at 3.17 Å"}, "shortest_distances_of_other_pairs_Å": {"Mn–Mn": 3.26}, "lowest_mixture_of_other_formulas": [{"formula": "HfIr", "space_group": "Cmcm", "share_of_atoms": 0.333, "formation_energy_eV_per_atom": -1.053, "structure_is_by_analogy": true}, {"formula": "Hf2Ir", "space_group": "Pnma", "share_of_atoms": 0.333, "formation_energy_eV_per_atom": -0.812, "structure_is_from": "OQMD"}, {"formula": "Hf2Mn3Ir", "space_group": "R-3m", "share_of_atoms": 0.333, "formation_energy_eV_per_atom": -0.49, "structure_is_from": "Alexandria"}], "energy_above_that_mixture_meV_per_atom": 72}, "structure": {"cell": {"a": 3.259, "c": 9.483}, "sites": [["Hf", "1a", 0, 0, 0], ["Hf", "2g", 0, 0, 0.3413], ["Mn", "1d", 0.5, 0.5, 0.5], ["Ir", "2h", 0.5, 0.5, 0.1659]], "relaxed_in": "r²SCAN", "before_relaxation": {"source": "a calculated one from the Alexandria database", "space_group": "P4/mmm", "cell": {"a": 3.276, "c": 9.511}, "sites": [["Hf", "1a", 0, 0, 0], ["Hf", "2g", 0, 0, 0.341], ["Mn", "1d", 0.5, 0.5, 0.5], ["Ir", "2h", 0.5, 0.5, 0.1661]]}}, "notes_on_the_results": {"notes": ["The values with spin–orbit coupling rest on a further run, with no atom moved. All the others leave it out. The coupling's change in the states at the Fermi level is only rough, above all near a band's edge, since its tetrahedra aren't corrected for the bands' curvature.", "The hull is built from a list of measured and predicted phases of these elements, in the same method. Most of those were relaxed by a learned potential and then loosely by DFT, which in a few left the potential's cell as it was. Where a further search of such a phase's structure and magnetic order ended lower and lowers the hull, that result counts.", "This is the lowest state found from 11 collinear starts. With the two compared states relaxed and with the full k-points, this state lies 179 meV per Mn below parallel spins. Of the final runs with clear moments, the lowest is antiferromagnetic, with moments of up to 3.3 μB, and lies 167 meV per Mn above the ground state."]}, "run_times": {"relaxation_and_ground_state": ["The learned potential PET-OMat, first guess at the structure, which DFT may not use (6 atoms): 13 s on 4 vCPUs (Intel Xeon).", "r²SCAN single point, 22 runs: from 7 s (6 atoms, 432 k-points, light settings) to 42 s (12 atoms, 288 k-points, spin-polarised, light settings) on 4 vCPUs, summing to 8.1 min.", "r²SCAN single point, 6 runs (spin-polarised): from 15 s (12 atoms, 192 k-points, light settings) to 46 s (24 atoms, 108 k-points, light settings) on 16 vCPUs (AMD EPYC), summing to 2.5 min.", "r²SCAN relaxation (6 atoms, 384 k-points, 5 steps): 14 s on 4 vCPUs (AMD EPYC).", "r²SCAN relaxation, 4 runs: from 7 s (6 atoms, 864 k-points, 4 steps) to 18 s (12 atoms, 162 k-points, spin-polarised, 7 steps) on 16 vCPUs, summing to 59 s.", "r²SCAN single point, 3 runs (6 atoms, spin-polarised, light settings): from 39 s (384 k-points) to 44 s (400 k-points) on 4 vCPUs, summing to 2.1 min.", "r²SCAN single point with band energies (6 atoms, 432 k-points, bands at 205 k-points): 18 s on 4 vCPUs (AMD EPYC).", "r²SCAN single point with density of states (6 atoms, 243 k-points, 1,944-point k-mesh for the density of states): 11 s on 4 vCPUs (AMD EPYC).", "r²SCAN+SOC single point with density of states (6 atoms, 243 k-points, 1,944-point k-mesh for the density of states): 27 s on 16 vCPUs (AMD EPYC).", "Together these used 1.8 vCPU-hours."]}}